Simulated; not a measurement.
{"material": "amorphous Ta₀.₆Ge₀.₄O₂.₃ on 4H-SiC", "family": "amorphous insulators on GaN and silicon carbide", "design": {"channel": "4H-SiC", "host": "Ta", "guest": "Ge", "share": 0.4, "nitrogen": 0}, "what": "one periodic stack of amorphous Ta₀.₆Ge₀.₄O₂.₃ and 4H-SiC(0001), with two interfaces", "formula": "Ta18C120Ge12H24O81Si120", "method": "Quenched from the melt with the learned potential PET-MAD, and partly relaxed in r²SCAN with the channel's inner planes held. The barriers use this stack's line-up, HSE06 edges for the channel, and dielectric-dependent PBE0 edges for the vibrating glass. The channel is two mirrored halves, whose backs are capped with hydrogen and face each other across a gap.", "check_against_measurements": {"summary": "Barriers for holes were compared with 18 photoemission values from three groups, mostly of simple oxides on GaN. A change of insulator within one group's values was 0.63 eV off, against 1.03 eV for predicting no change, but among the metal oxides alone it was hardly better than predicting no change. Barriers for electrons failed the same check (1.6 eV off, no better than no change), and oxynitrides, the interface's own dipole and the other properties are unchecked.", "properties": {"barrier for holes": {"bar": "missed, with an error in a change of 0.63 eV, where 0.5 was allowed and predicting no change gives 1.03", "least_change_taken_as_resolved": "0.65 eV"}}, "failed": {"barrier for electrons": "an error in a change of 1.63 eV, against a bar of 0.50 and 1.60 for predicting no change"}}, "known_limit": "Against 12 measured cases on GaN and SiC, ten of this method's conduction edges were within about 0.8 eV, as often high as low. MgO's was about 3 eV too low, and that of an oxide of Al and Ti 1.5 eV too high. So a change in the barrier for electrons between insulators was no better than predicting none.", "caveats": ["By our own rule, a cell is partly crystallised if its cations' strongest Bragg peak is over half a perfect crystal's. Glassy ones have 0.15 to 0.4 of it, and some lie between.", "The hybrid's gaps of these glasses can miss those of real films by about 2 eV either way. Silica's is 9.9 eV against a measured 8.9 (Afanas'ev and Stesmans, 2000), and MgO's barriers on GaN are 2.3 eV for holes and 0.1 for electrons, against a measured 1.2 and 2.8 (Supardan and colleagues, 2019)."], "quench_ps": 13.8, "partly_crystallised": false, "strongest_bragg_peak_of_the_cations": 0.281, "barriers_ev": {"electrons": 1.189, "holes": 1.932}, "r2scan_gap_at_one_k_point_ev": 3.022, "largest_force_left_ev_angstrom": 0.114, "structure_from_learned_potential": {"lattice_angstrom": [[9.228, 5.328, 0.0], [-9.228, 5.328, 0.0], [0.0, 0.0, 45.677]], "sites_fractional": [["Si", 0.9991, 0.5031, 0.597], ["Si", 0.1661, 0.8362, 0.5997], ["Si", 0.9992, 0.0032, 0.5987], ["Si", 0.1643, 0.3356, 0.6001], ["Si", 0.3346, 0.6674, 0.5993], ["Si", 0.3327, 0.169, 0.5988], ["Si", 0.4999, 0.498, 0.6001], ["Si", 0.6645, 0.8345, 0.5998], ["Si", 0.499, 0.9955, 0.6014], ["Si", 0.6641, 0.3333, 0.6001], ["Si", 0.8354, 0.6718, 0.6005], ["Si", 0.8356, 0.1715, 0.6009], ["C", 0.1682, 0.6702, 0.5861], ["C", 0.3344, 0.0013, 0.587], ["C", 0.166, 0.1695, 0.5861], ["C", 0.3334, 0.4998, 0.5866], ["C", 0.4995, 0.8331, 0.5852], ["C", 0.4996, 0.3333, 0.5851], ["C", 0.6668, 0.6677, 0.5871], ["C", 0.8318, 0.0024, 0.5867], ["C", 0.6655, 0.1661, 0.5876], ["C", 0.8306, 0.5023, 0.5864], ["C", 0.0002, 0.8358, 0.5853], ["C", 0.9996, 0.3356, 0.585], ["Si", 0.1674, 0.6677, 0.5447], ["Si", 0.3338, 0.0002, 0.5452], ["Si", 0.1666, 0.1674, 0.5448], ["Si", 0.3334, 0.4998, 0.5451], ["Si", 0.5, 0.8334, 0.5446], ["Si", 0.5, 0.3333, 0.5445], ["Si", 0.6667, 0.6668, 0.5453], ["Si", 0.8327, 0.0005, 0.5451], ["Si", 0.6662, 0.1662, 0.5456], ["Si", 0.8322, 0.5003, 0.5448], ["Si", 0.9999, 0.8335, 0.5445], ["Si", 0.9998, 0.3333, 0.5444], ["C", 0.1667, 0.5, 0.5312], ["C", 0.3333, 0.8333, 0.5312], ["C", 0.1667, 1.0, 0.5312], ["C", 0.3333, 0.3333, 0.5312], ["C", 0.5, 0.6667, 0.5312], ["C", 0.5, 0.1667, 0.5312], ["C", 0.6667, 0.5, 0.5312], ["C", 0.8333, 0.8333, 0.5312], ["C", 0.6667, 1.0, 0.5312], ["C", 0.8333, 0.3333, 0.5312], ["C", 0.0, 0.6667, 0.5312], ["C", 0.0, 0.1667, 0.5312], ["Si", 0.1667, 0.5, 0.4897], ["Si", 0.3333, 0.8333, 0.4897], ["Si", 0.1667, 1.0, 0.4897], ["Si", 0.3333, 0.3333, 0.4897], ["Si", 0.5, 0.6667, 0.4897], ["Si", 0.5, 0.1667, 0.4897], ["Si", 0.6667, 0.5, 0.4897], ["Si", 0.8333, 0.8333, 0.4897], ["Si", 0.6667, 1.0, 0.4897], ["Si", 0.8333, 0.3333, 0.4897], ["Si", 0.0, 0.6667, 0.4897], ["Si", 0.0, 0.1667, 0.4897], ["C", 0.1667, 0.6667, 0.4759], ["C", 0.3333, 0.0, 0.4759], ["C", 0.1667, 0.1667, 0.4759], ["C", 0.3333, 0.5, 0.4759], ["C", 0.5, 0.8333, 0.4759], ["C", 0.5, 0.3333, 0.4759], ["C", 0.6667, 0.6667, 0.4759], ["C", 0.8333, 0.0, 0.4759], ["C", 0.6667, 0.1667, 0.4759], ["C", 0.8333, 0.5, 0.4759], ["C", 0.0, 0.8333, 0.4759], ["C", 0.0, 0.3333, 0.4759], ["Si", 0.1667, 0.6667, 0.4346], ["Si", 0.3333, 0.0, 0.4346], ["Si", 0.1667, 0.1667, 0.4346], ["Si", 0.3333, 0.5, 0.4346], ["Si", 0.5, 0.8333, 0.4346], ["Si", 0.5, 0.3333, 0.4346], ["Si", 0.6667, 0.6667, 0.4346], ["Si", 0.8333, 0.0, 0.4346], ["Si", 0.6667, 0.1667, 0.4346], ["Si", 0.8333, 0.5, 0.4346], ["Si", 0.0, 0.8333, 0.4346], ["Si", 0.0, 0.3333, 0.4346], ["C", 1.0, 0.5, 0.4209], ["C", 0.1667, 0.8333, 0.4209], ["C", 0.0, 0.0, 0.4209], ["C", 0.1667, 0.3333, 0.4209], ["C", 0.3333, 0.6667, 0.4209], ["C", 0.3333, 0.1667, 0.4209], ["C", 0.5, 0.5, 0.4209], ["C", 0.6667, 0.8333, 0.4209], ["C", 0.5, 1.0, 0.4209], ["C", 0.6667, 0.3333, 0.4209], ["C", 0.8333, 0.6667, 0.4209], ["C", 0.8333, 0.1667, 0.4209], ["Si", 1.0, 0.5, 0.3795], ["Si", 0.1667, 0.8333, 0.3795], ["Si", 0.0, 0.0, 0.3795], ["Si", 0.1667, 0.3333, 0.3795], ["Si", 0.3333, 0.6667, 0.3795], ["Si", 0.3333, 0.1667, 0.3795], ["Si", 0.5, 0.5, 0.3795], ["Si", 0.6667, 0.8333, 0.3795], ["Si", 0.5, 1.0, 0.3795], ["Si", 0.6667, 0.3333, 0.3795], ["Si", 0.8333, 0.6667, 0.3795], ["Si", 0.8333, 0.1667, 0.3795], ["C", 0.1667, 0.6667, 0.3657], ["C", 0.3333, 0.0, 0.3657], ["C", 0.1667, 0.1667, 0.3657], ["C", 0.3333, 0.5, 0.3657], ["C", 0.5, 0.8333, 0.3657], ["C", 0.5, 0.3333, 0.3657], ["C", 0.6667, 0.6667, 0.3657], ["C", 0.8333, 0.0, 0.3657], ["C", 0.6667, 0.1667, 0.3657], ["C", 0.8333, 0.5, 0.3657], ["C", 0.0, 0.8333, 0.3657], ["C", 0.0, 0.3333, 0.3657], ["H", 0.1667, 0.6667, 0.3422], ["H", 0.3333, 0.0, 0.3422], ["H", 0.1667, 0.1667, 0.3422], ["H", 0.3333, 0.5, 0.3422], ["H", 0.5, 0.8333, 0.3422], ["H", 0.5, 0.3333, 0.3422], ["H", 0.6667, 0.6667, 0.3422], ["H", 0.8333, 0.0, 0.3422], ["H", 0.6667, 0.1667, 0.3422], ["H", 0.8333, 0.5, 0.3422], ["H", 0.0, 0.8333, 0.3422], ["H", 0.0, 0.3333, 0.3422], ["Si", 0.0028, 0.5101, 0.9995], ["Si", 0.1691, 0.8386, 0.0009], ["Si", 0.0028, 0.0033, 0.0011], ["Si", 0.1682, 0.3417, 0.9991], ["Si", 0.3315, 0.6686, 0.0004], ["Si", 0.3378, 0.1711, 0.9996], ["Si", 0.5017, 0.5045, 0.9984], ["Si", 0.6658, 0.8354, 0.0019], ["Si", 0.5013, 0.0035, 0.0007], ["Si", 0.6681, 0.3374, 0.0014], ["Si", 0.8384, 0.6708, 0.9999], ["Si", 0.8339, 0.1734, 0.0017], ["C", 0.1672, 0.6712, 0.0147], ["C", 0.3351, 0.0041, 0.0141], ["C", 0.1696, 0.1724, 0.0122], ["C", 0.3358, 0.5033, 0.0136], ["C", 0.4994, 0.8356, 0.0138], ["C", 0.501, 0.3386, 0.0138], ["C", 0.669, 0.6691, 0.013], ["C", 0.835, 0.0044, 0.0142], ["C", 0.6673, 0.1695, 0.0149], ["C", 0.8354, 0.5037, 0.0138], ["C", 0.0018, 0.8377, 0.0145], ["C", 0.0012, 0.3407, 0.0132], ["Si", 0.1665, 0.6672, 0.0554], ["Si", 0.3336, 0.0007, 0.0552], ["Si", 0.1676, 0.168, 0.0546], ["Si", 0.3339, 0.5002, 0.0548], ["Si", 0.4995, 0.8336, 0.0553], ["Si", 0.4998, 0.3344, 0.055], ["Si", 0.6669, 0.6664, 0.0549], ["Si", 0.8336, 0.0006, 0.0555], ["Si", 0.6667, 0.167, 0.0557], ["Si", 0.834, 0.5007, 0.0552], ["Si", 0.0002, 0.834, 0.0554], ["Si", 0.0004, 0.3352, 0.055], ["C", 0.1667, 0.5, 0.0688], ["C", 0.3333, 0.8333, 0.0688], ["C", 0.1667, 1.0, 0.0688], ["C", 0.3333, 0.3333, 0.0688], ["C", 0.5, 0.6667, 0.0688], ["C", 0.5, 0.1667, 0.0688], ["C", 0.6667, 0.5, 0.0688], ["C", 0.8333, 0.8333, 0.0688], ["C", 0.6667, 1.0, 0.0688], ["C", 0.8333, 0.3333, 0.0688], ["C", 0.0, 0.6667, 0.0688], ["C", 0.0, 0.1667, 0.0688], ["Si", 0.1667, 0.5, 0.1102], ["Si", 0.3333, 0.8333, 0.1102], ["Si", 0.1667, 1.0, 0.1102], ["Si", 0.3333, 0.3333, 0.1102], ["Si", 0.5, 0.6667, 0.1102], ["Si", 0.5, 0.1667, 0.1102], ["Si", 0.6667, 0.5, 0.1102], ["Si", 0.8333, 0.8333, 0.1102], ["Si", 0.6667, 1.0, 0.1102], ["Si", 0.8333, 0.3333, 0.1102], ["Si", 0.0, 0.6667, 0.1102], ["Si", 0.0, 0.1667, 0.1102], ["C", 0.1667, 0.6667, 0.1241], ["C", 0.3333, 0.0, 0.1241], ["C", 0.1667, 0.1667, 0.1241], ["C", 0.3333, 0.5, 0.1241], ["C", 0.5, 0.8333, 0.1241], ["C", 0.5, 0.3333, 0.1241], ["C", 0.6667, 0.6667, 0.1241], ["C", 0.8333, 0.0, 0.1241], ["C", 0.6667, 0.1667, 0.1241], ["C", 0.8333, 0.5, 0.1241], ["C", 0.0, 0.8333, 0.1241], ["C", 0.0, 0.3333, 0.1241], ["Si", 0.1667, 0.6667, 0.1654], ["Si", 0.3333, 0.0, 0.1654], ["Si", 0.1667, 0.1667, 0.1654], ["Si", 0.3333, 0.5, 0.1654], ["Si", 0.5, 0.8333, 0.1654], ["Si", 0.5, 0.3333, 0.1654], ["Si", 0.6667, 0.6667, 0.1654], ["Si", 0.8333, 0.0, 0.1654], ["Si", 0.6667, 0.1667, 0.1654], ["Si", 0.8333, 0.5, 0.1654], ["Si", 0.0, 0.8333, 0.1654], ["Si", 0.0, 0.3333, 0.1654], ["C", 1.0, 0.5, 0.179], ["C", 0.1667, 0.8333, 0.179], ["C", 0.0, 0.0, 0.179], ["C", 0.1667, 0.3333, 0.179], ["C", 0.3333, 0.6667, 0.179], ["C", 0.3333, 0.1667, 0.179], ["C", 0.5, 0.5, 0.179], ["C", 0.6667, 0.8333, 0.179], ["C", 0.5, 1.0, 0.179], ["C", 0.6667, 0.3333, 0.179], ["C", 0.8333, 0.6667, 0.179], ["C", 0.8333, 0.1667, 0.179], ["Si", 1.0, 0.5, 0.2205], ["Si", 0.1667, 0.8333, 0.2205], ["Si", 0.0, 0.0, 0.2205], ["Si", 0.1667, 0.3333, 0.2205], ["Si", 0.3333, 0.6667, 0.2205], ["Si", 0.3333, 0.1667, 0.2205], ["Si", 0.5, 0.5, 0.2205], ["Si", 0.6667, 0.8333, 0.2205], ["Si", 0.5, 1.0, 0.2205], ["Si", 0.6667, 0.3333, 0.2205], ["Si", 0.8333, 0.6667, 0.2205], ["Si", 0.8333, 0.1667, 0.2205], ["C", 0.1667, 0.6667, 0.2343], ["C", 0.3333, 0.0, 0.2343], ["C", 0.1667, 0.1667, 0.2343], ["C", 0.3333, 0.5, 0.2343], ["C", 0.5, 0.8333, 0.2343], ["C", 0.5, 0.3333, 0.2343], ["C", 0.6667, 0.6667, 0.2343], ["C", 0.8333, 0.0, 0.2343], ["C", 0.6667, 0.1667, 0.2343], ["C", 0.8333, 0.5, 0.2343], ["C", 0.0, 0.8333, 0.2343], ["C", 0.0, 0.3333, 0.2343], ["H", 0.1667, 0.6667, 0.2577], ["H", 0.3333, 0.0, 0.2577], ["H", 0.1667, 0.1667, 0.2577], ["H", 0.3333, 0.5, 0.2577], ["H", 0.5, 0.8333, 0.2577], ["H", 0.5, 0.3333, 0.2577], ["H", 0.6667, 0.6667, 0.2577], ["H", 0.8333, 0.0, 0.2577], ["H", 0.6667, 0.1667, 0.2577], ["H", 0.8333, 0.5, 0.2577], ["H", 0.0, 0.8333, 0.2577], ["H", 0.0, 0.3333, 0.2577], ["O", 0.028, 0.3728, 0.9124], ["Ta", 0.9097, 0.3563, 0.8789], ["O", 0.8573, 0.1966, 0.6362], ["O", 0.5619, 0.2105, 0.9145], ["O", 0.5252, 0.681, 0.6863], ["O", 0.2263, 0.2825, 0.7644], ["O", 0.3433, 0.5429, 0.916], ["O", 0.4142, 0.3793, 0.6906], ["O", 0.5869, 0.964, 0.6914], ["O", 0.4848, 0.2448, 0.7711], ["O", 0.3789, 0.9602, 0.8955], ["Ta", 0.6995, 0.9973, 0.727], ["O", 0.8487, 0.1745, 0.743], ["O", 0.9207, 0.4697, 0.8437], ["O", 0.3382, 0.1826, 0.6349], ["Ta", 0.5544, 0.6699, 0.7758], ["O", 0.8543, 0.6935, 0.6366], ["O", 0.0705, 0.1662, 0.7183], ["O", 0.3161, 0.7982, 0.6881], ["Ta", 0.0296, 0.1329, 0.8447], ["O", 0.8329, 0.1659, 0.965], ["O", 0.1544, 0.5147, 0.681], ["O", 0.3554, 0.7168, 0.8635], ["Ge", 0.0197, 0.7038, 0.9447], ["O", 0.7386, 0.3774, 0.735], ["O", 0.3848, 0.5393, 0.7955], ["Ge", 0.9957, 0.9797, 0.7145], ["Ge", 0.9466, 0.6746, 0.8817], ["O", 0.996, 0.6259, 0.7106], ["O", 0.1609, 0.3615, 0.9638], ["Ta", 0.4893, 0.3173, 0.6589], ["O", 0.1157, 0.1112, 0.8113], ["Ge", 0.3652, 0.6266, 0.8298], ["Ta", 0.6596, 0.2502, 0.7675], ["O", 0.7038, 0.6969, 0.796], ["Ge", 0.5122, 0.1734, 0.9495], ["O", 0.1631, 0.8398, 0.9653], ["O", 0.8137, 0.9313, 0.7085], ["O", 0.8581, 0.6724, 0.9646], ["Ta", 0.9977, 0.5013, 0.8056], ["O", 0.3157, 0.6573, 0.9656], ["Ta", 0.4054, 0.9948, 0.7073], ["O", 0.6616, 0.3262, 0.966], ["Ta", 0.1359, 0.8385, 0.7595], ["O", 0.031, 0.6718, 0.7837], ["O", 0.7343, 0.1892, 0.8803], ["Ta", 0.182, 0.5135, 0.9364], ["O", 0.8439, 0.072, 0.8261], ["O", 0.2165, 0.2219, 0.8678], ["O", 0.6907, 0.5096, 0.6881], ["Ge", 0.8237, 0.4719, 0.7039], ["O", 0.5563, 0.0745, 0.7362], ["O", 0.148, 0.3407, 0.6356], ["O", 0.9785, 0.7789, 0.9144], ["O", 0.493, 0.9653, 0.6365], ["Ta", 0.6387, 0.9796, 0.8234], ["Ge", 0.0072, 0.8528, 0.6503], ["O", 0.7898, 0.3908, 0.7924], ["O", 0.8192, 0.9969, 0.9089], ["Ta", 0.4943, 0.8079, 0.6605], ["O", 0.5075, 0.0174, 0.9649], ["O", 0.1719, 0.6801, 0.9167], ["O", 0.0156, 0.3498, 0.7859], ["O", 0.5005, 0.7911, 0.8084], ["O", 0.0176, 0.5373, 0.9626], ["O", 0.512, 0.2483, 0.8605], ["Ta", 0.8301, 0.0041, 0.9482], ["O", 0.6494, 0.3325, 0.636], ["O", 0.3465, 0.6724, 0.6351], ["O", 0.9576, 0.9665, 0.8672], ["Ta", 0.7659, 0.8242, 0.8813], ["O", 0.245, 0.7597, 0.7406], ["O", 0.6119, 0.8541, 0.7539], ["O", 0.5068, 0.51, 0.9626], ["O", 0.6542, 0.8498, 0.8559], ["Ge", 0.55, 0.5476, 0.7034], ["O", 0.994, 0.8844, 0.7464], ["O", 0.4655, 0.1508, 0.6828], ["O", 0.259, 0.9991, 0.7272], ["Ge", 0.5337, 0.12, 0.8803], ["O", 0.8847, 0.5055, 0.8979], ["Ge", 0.1702, 0.6337, 0.7098], ["O", 0.991, 0.0024, 0.9645], ["O", 0.1113, 0.7604, 0.863], ["O", 0.1886, 0.5844, 0.8184], ["O", 0.8563, 0.3508, 0.684], ["O", 0.2456, 0.9835, 0.7858], ["Ta", 0.2978, 0.1926, 0.7893], ["O", 0.9977, 0.5056, 0.633], ["O", 0.671, 0.847, 0.9656], ["O", 0.5613, 0.5696, 0.7406], ["Ta", 0.0067, 0.3722, 0.6572], ["O", 0.9998, 0.9989, 0.6346], ["O", 0.6488, 0.8311, 0.6357], ["Ta", 0.0667, 0.2976, 0.7496], ["O", 0.3553, 0.1711, 0.9638], ["O", 0.1414, 0.4768, 0.7338], ["Ge", 0.5063, 0.548, 0.9251], ["O", 0.0277, 0.304, 0.8561], ["O", 0.4915, 0.4147, 0.9018], ["Ge", 0.2651, 0.7847, 0.883], ["O", 0.6436, 0.0912, 0.7905], ["O", 0.8016, 0.6796, 0.8654], ["O", 0.1543, 0.8409, 0.6357], ["O", 0.3921, 0.3079, 0.8196], ["O", 0.5006, 0.4774, 0.6354], ["O", 0.0409, 0.8953, 0.6868], ["Ta", 0.4102, 0.3517, 0.8631], ["O", 0.4298, 0.5317, 0.8516], ["O", 0.5286, 0.0218, 0.8469], ["O", 0.6518, 0.7125, 0.9143]]}, "structure_after_r2scan": {"lattice_angstrom": [[9.228, 5.328, 0.0], [-9.228, 5.328, 0.0], [0.0, 0.0, 45.677]], "sites_fractional": [["Si", 0.0003, 0.5014, 0.5971], ["Si", 0.1665, 0.8329, 0.5993], ["Si", 0.9992, 0.9995, 0.5992], ["Si", 0.1642, 0.333, 0.6], ["Si", 0.3355, 0.6643, 0.5991], ["Si", 0.3303, 0.1644, 0.5985], ["Si", 0.4991, 0.4946, 0.5999], ["Si", 0.6661, 0.8316, 0.5993], ["Si", 0.4994, 0.9914, 0.6017], ["Si", 0.6644, 0.3303, 0.5997], ["Si", 0.835, 0.6682, 0.5999], ["Si", 0.8359, 0.1697, 0.6011], ["C", 0.1692, 0.6677, 0.5859], ["C", 0.335, 0.9986, 0.587], ["C", 0.1648, 0.1664, 0.5861], ["C", 0.3333, 0.4969, 0.5864], ["C", 0.5003, 0.8305, 0.5851], ["C", 0.499, 0.3298, 0.5852], ["C", 0.6664, 0.6642, 0.5868], ["C", 0.8329, 0.0008, 0.5869], ["C", 0.6655, 0.1633, 0.5878], ["C", 0.831, 0.4992, 0.5864], ["C", 0.0003, 0.8332, 0.5852], ["C", 0.9996, 0.3337, 0.585], ["Si", 0.1677, 0.6673, 0.5446], ["Si", 0.3341, 0.9997, 0.5452], ["Si", 0.1662, 0.1668, 0.5448], ["Si", 0.3333, 0.4993, 0.545], ["Si", 0.5001, 0.833, 0.5446], ["Si", 0.4998, 0.3326, 0.5445], ["Si", 0.6664, 0.666, 0.5451], ["Si", 0.8331, 0.0004, 0.5452], ["Si", 0.6662, 0.1655, 0.5456], ["Si", 0.8323, 0.4997, 0.5448], ["Si", 0.9999, 0.8333, 0.5445], ["Si", 0.9998, 0.333, 0.5444], ["C", 0.1667, 0.5, 0.5312], ["C", 0.3333, 0.8333, 0.5312], ["C", 0.1667, 1.0, 0.5312], ["C", 0.3333, 0.3333, 0.5312], ["C", 0.5, 0.6667, 0.5312], ["C", 0.5, 0.1667, 0.5312], ["C", 0.6667, 0.5, 0.5312], ["C", 0.8333, 0.8333, 0.5312], ["C", 0.6667, 1.0, 0.5312], ["C", 0.8333, 0.3333, 0.5312], ["C", 0.0, 0.6667, 0.5312], ["C", 0.0, 0.1667, 0.5312], ["Si", 0.1667, 0.5, 0.4897], ["Si", 0.3333, 0.8333, 0.4897], ["Si", 0.1667, 1.0, 0.4897], ["Si", 0.3333, 0.3333, 0.4897], ["Si", 0.5, 0.6667, 0.4897], ["Si", 0.5, 0.1667, 0.4897], ["Si", 0.6667, 0.5, 0.4897], ["Si", 0.8333, 0.8333, 0.4897], ["Si", 0.6667, 1.0, 0.4897], ["Si", 0.8333, 0.3333, 0.4897], ["Si", 0.0, 0.6667, 0.4897], ["Si", 0.0, 0.1667, 0.4897], ["C", 0.1667, 0.6667, 0.4759], ["C", 0.3333, 0.0, 0.4759], ["C", 0.1667, 0.1667, 0.4759], ["C", 0.3333, 0.5, 0.4759], ["C", 0.5, 0.8333, 0.4759], ["C", 0.5, 0.3333, 0.4759], ["C", 0.6667, 0.6667, 0.4759], ["C", 0.8333, 0.0, 0.4759], ["C", 0.6667, 0.1667, 0.4759], ["C", 0.8333, 0.5, 0.4759], ["C", 0.0, 0.8333, 0.4759], ["C", 0.0, 0.3333, 0.4759], ["Si", 0.1667, 0.6667, 0.4346], ["Si", 0.3333, 0.0, 0.4346], ["Si", 0.1667, 0.1667, 0.4346], ["Si", 0.3333, 0.5, 0.4346], ["Si", 0.5, 0.8333, 0.4346], ["Si", 0.5, 0.3333, 0.4346], ["Si", 0.6667, 0.6667, 0.4346], ["Si", 0.8333, 0.0, 0.4346], ["Si", 0.6667, 0.1667, 0.4346], ["Si", 0.8333, 0.5, 0.4346], ["Si", 0.0, 0.8333, 0.4346], ["Si", 0.0, 0.3333, 0.4346], ["C", 1.0, 0.5, 0.4209], ["C", 0.1667, 0.8333, 0.4209], ["C", 0.0, 0.0, 0.4209], ["C", 0.1667, 0.3333, 0.4209], ["C", 0.3333, 0.6667, 0.4209], ["C", 0.3333, 0.1667, 0.4209], ["C", 0.5, 0.5, 0.4209], ["C", 0.6667, 0.8333, 0.4209], ["C", 0.5, 1.0, 0.4209], ["C", 0.6667, 0.3333, 0.4209], ["C", 0.8333, 0.6667, 0.4209], ["C", 0.8333, 0.1667, 0.4209], ["Si", 1.0, 0.5, 0.3795], ["Si", 0.1667, 0.8333, 0.3795], ["Si", 0.0, 0.0, 0.3795], ["Si", 0.1667, 0.3333, 0.3795], ["Si", 0.3333, 0.6667, 0.3795], ["Si", 0.3333, 0.1667, 0.3795], ["Si", 0.5, 0.5, 0.3795], ["Si", 0.6667, 0.8333, 0.3795], ["Si", 0.5, 1.0, 0.3795], ["Si", 0.6667, 0.3333, 0.3795], ["Si", 0.8333, 0.6667, 0.3795], ["Si", 0.8333, 0.1667, 0.3795], ["C", 0.1667, 0.6667, 0.3657], ["C", 0.3333, 0.0, 0.3657], ["C", 0.1667, 0.1667, 0.3657], ["C", 0.3333, 0.5, 0.3657], ["C", 0.5, 0.8333, 0.3657], ["C", 0.5, 0.3333, 0.3657], ["C", 0.6667, 0.6667, 0.3657], ["C", 0.8333, 0.0, 0.3657], ["C", 0.6667, 0.1667, 0.3657], ["C", 0.8333, 0.5, 0.3657], ["C", 0.0, 0.8333, 0.3657], ["C", 0.0, 0.3333, 0.3657], ["H", 0.1667, 0.6667, 0.3422], ["H", 0.3333, 0.0, 0.3422], ["H", 0.1667, 0.1667, 0.3422], ["H", 0.3333, 0.5, 0.3422], ["H", 0.5, 0.8333, 0.3422], ["H", 0.5, 0.3333, 0.3422], ["H", 0.6667, 0.6667, 0.3422], ["H", 0.8333, 0.0, 0.3422], ["H", 0.6667, 0.1667, 0.3422], ["H", 0.8333, 0.5, 0.3422], ["H", 0.0, 0.8333, 0.3422], ["H", 0.0, 0.3333, 0.3422], ["Si", 0.0008, 0.5057, 0.9996], ["Si", 0.167, 0.8348, 0.0008], ["Si", 0.0015, 0.0, 0.0011], ["Si", 0.1669, 0.3376, 0.9994], ["Si", 0.3298, 0.6644, 0.0002], ["Si", 0.3373, 0.1676, 0.9991], ["Si", 0.4992, 0.4996, 0.9993], ["Si", 0.6636, 0.8315, 0.0018], ["Si", 0.4994, 0.9997, 0.001], ["Si", 0.666, 0.334, 0.001], ["Si", 0.8337, 0.6674, 0.0008], ["Si", 0.8317, 0.1698, 0.0011], ["C", 0.166, 0.6681, 0.0144], ["C", 0.3328, 0.0004, 0.014], ["C", 0.1688, 0.169, 0.0121], ["C", 0.3341, 0.5002, 0.0139], ["C", 0.4977, 0.832, 0.0137], ["C", 0.4996, 0.3347, 0.014], ["C", 0.6661, 0.6661, 0.0135], ["C", 0.8334, 0.0014, 0.0141], ["C", 0.6662, 0.1671, 0.0147], ["C", 0.8334, 0.5005, 0.0138], ["C", 0.0001, 0.8346, 0.0145], ["C", 0.9992, 0.3369, 0.0131], ["Si", 0.1663, 0.6666, 0.0552], ["Si", 0.333, 0.0, 0.0551], ["Si", 0.1678, 0.1674, 0.0545], ["Si", 0.3336, 0.4997, 0.0549], ["Si", 0.4991, 0.8328, 0.0552], ["Si", 0.4994, 0.3335, 0.055], ["Si", 0.6663, 0.666, 0.0551], ["Si", 0.8333, 0.0002, 0.0554], ["Si", 0.6666, 0.1668, 0.0555], ["Si", 0.8335, 0.4998, 0.0551], ["Si", 0.0001, 0.8336, 0.0554], ["Si", 0.9998, 0.3346, 0.0549], ["C", 0.1667, 0.5, 0.0688], ["C", 0.3333, 0.8333, 0.0688], ["C", 0.1667, 1.0, 0.0688], ["C", 0.3333, 0.3333, 0.0688], ["C", 0.5, 0.6667, 0.0688], ["C", 0.5, 0.1667, 0.0688], ["C", 0.6667, 0.5, 0.0688], ["C", 0.8333, 0.8333, 0.0688], ["C", 0.6667, 1.0, 0.0688], ["C", 0.8333, 0.3333, 0.0688], ["C", 0.0, 0.6667, 0.0688], ["C", 0.0, 0.1667, 0.0688], ["Si", 0.1667, 0.5, 0.1102], ["Si", 0.3333, 0.8333, 0.1102], ["Si", 0.1667, 1.0, 0.1102], ["Si", 0.3333, 0.3333, 0.1102], ["Si", 0.5, 0.6667, 0.1102], ["Si", 0.5, 0.1667, 0.1102], ["Si", 0.6667, 0.5, 0.1102], ["Si", 0.8333, 0.8333, 0.1102], ["Si", 0.6667, 1.0, 0.1102], ["Si", 0.8333, 0.3333, 0.1102], ["Si", 0.0, 0.6667, 0.1102], ["Si", 0.0, 0.1667, 0.1102], ["C", 0.1667, 0.6667, 0.1241], ["C", 0.3333, 0.0, 0.1241], ["C", 0.1667, 0.1667, 0.1241], ["C", 0.3333, 0.5, 0.1241], ["C", 0.5, 0.8333, 0.1241], ["C", 0.5, 0.3333, 0.1241], ["C", 0.6667, 0.6667, 0.1241], ["C", 0.8333, 0.0, 0.1241], ["C", 0.6667, 0.1667, 0.1241], ["C", 0.8333, 0.5, 0.1241], ["C", 0.0, 0.8333, 0.1241], ["C", 0.0, 0.3333, 0.1241], ["Si", 0.1667, 0.6667, 0.1654], ["Si", 0.3333, 0.0, 0.1654], ["Si", 0.1667, 0.1667, 0.1654], ["Si", 0.3333, 0.5, 0.1654], ["Si", 0.5, 0.8333, 0.1654], ["Si", 0.5, 0.3333, 0.1654], ["Si", 0.6667, 0.6667, 0.1654], ["Si", 0.8333, 0.0, 0.1654], ["Si", 0.6667, 0.1667, 0.1654], ["Si", 0.8333, 0.5, 0.1654], ["Si", 0.0, 0.8333, 0.1654], ["Si", 0.0, 0.3333, 0.1654], ["C", 1.0, 0.5, 0.179], ["C", 0.1667, 0.8333, 0.179], ["C", 0.0, 0.0, 0.179], ["C", 0.1667, 0.3333, 0.179], ["C", 0.3333, 0.6667, 0.179], ["C", 0.3333, 0.1667, 0.179], ["C", 0.5, 0.5, 0.179], ["C", 0.6667, 0.8333, 0.179], ["C", 0.5, 1.0, 0.179], ["C", 0.6667, 0.3333, 0.179], ["C", 0.8333, 0.6667, 0.179], ["C", 0.8333, 0.1667, 0.179], ["Si", 1.0, 0.5, 0.2205], ["Si", 0.1667, 0.8333, 0.2205], ["Si", 0.0, 0.0, 0.2205], ["Si", 0.1667, 0.3333, 0.2205], ["Si", 0.3333, 0.6667, 0.2205], ["Si", 0.3333, 0.1667, 0.2205], ["Si", 0.5, 0.5, 0.2205], ["Si", 0.6667, 0.8333, 0.2205], ["Si", 0.5, 1.0, 0.2205], ["Si", 0.6667, 0.3333, 0.2205], ["Si", 0.8333, 0.6667, 0.2205], ["Si", 0.8333, 0.1667, 0.2205], ["C", 0.1667, 0.6667, 0.2343], ["C", 0.3333, 0.0, 0.2343], ["C", 0.1667, 0.1667, 0.2343], ["C", 0.3333, 0.5, 0.2343], ["C", 0.5, 0.8333, 0.2343], ["C", 0.5, 0.3333, 0.2343], ["C", 0.6667, 0.6667, 0.2343], ["C", 0.8333, 0.0, 0.2343], ["C", 0.6667, 0.1667, 0.2343], ["C", 0.8333, 0.5, 0.2343], ["C", 0.0, 0.8333, 0.2343], ["C", 0.0, 0.3333, 0.2343], ["H", 0.1667, 0.6667, 0.2577], ["H", 0.3333, 0.0, 0.2577], ["H", 0.1667, 0.1667, 0.2577], ["H", 0.3333, 0.5, 0.2577], ["H", 0.5, 0.8333, 0.2577], ["H", 0.5, 0.3333, 0.2577], ["H", 0.6667, 0.6667, 0.2577], ["H", 0.8333, 0.0, 0.2577], ["H", 0.6667, 0.1667, 0.2577], ["H", 0.8333, 0.5, 0.2577], ["H", 0.0, 0.8333, 0.2577], ["H", 0.0, 0.3333, 0.2577], ["O", 0.0279, 0.3489, 0.914], ["Ta", 0.9167, 0.3268, 0.8796], ["O", 0.8568, 0.1959, 0.6366], ["O", 0.5816, 0.1764, 0.9156], ["O", 0.5393, 0.6748, 0.6858], ["O", 0.2395, 0.2549, 0.766], ["O", 0.342, 0.5186, 0.9162], ["O", 0.4643, 0.386, 0.692], ["O", 0.6025, 0.9573, 0.6904], ["O", 0.4943, 0.2205, 0.774], ["O", 0.3801, 0.94, 0.8925], ["Ta", 0.7096, 0.9804, 0.7265], ["O", 0.8643, 0.1568, 0.7408], ["O", 0.9346, 0.4392, 0.8436], ["O", 0.3273, 0.1719, 0.6347], ["Ta", 0.5756, 0.6631, 0.7768], ["O", 0.8524, 0.6861, 0.636], ["O", 0.0827, 0.1306, 0.7202], ["O", 0.332, 0.7841, 0.6895], ["Ta", 0.0342, 0.0997, 0.8458], ["O", 0.8293, 0.1596, 0.9645], ["O", 0.1616, 0.5051, 0.6813], ["O", 0.3654, 0.6966, 0.862], ["Ge", 0.0032, 0.6901, 0.9472], ["O", 0.739, 0.3671, 0.7355], ["O", 0.4198, 0.5188, 0.7983], ["Ge", 0.9985, 0.9438, 0.7159], ["Ge", 0.9487, 0.6448, 0.8807], ["O", 0.0256, 0.6159, 0.7191], ["O", 0.1604, 0.3538, 0.9643], ["Ta", 0.4859, 0.3046, 0.657], ["O", 0.1178, 0.0748, 0.8121], ["Ge", 0.3811, 0.5996, 0.8305], ["Ta", 0.6688, 0.2313, 0.7674], ["O", 0.7364, 0.7122, 0.795], ["Ge", 0.5133, 0.166, 0.9491], ["O", 0.155, 0.8297, 0.9649], ["O", 0.8179, 0.9015, 0.7101], ["O", 0.8464, 0.668, 0.9652], ["Ta", 0.0124, 0.4703, 0.8058], ["O", 0.3122, 0.6491, 0.9652], ["Ta", 0.4228, 0.9861, 0.7057], ["O", 0.6585, 0.3225, 0.9655], ["Ta", 0.1482, 0.8033, 0.7594], ["O", 0.0464, 0.6423, 0.7852], ["O", 0.7424, 0.157, 0.8794], ["Ta", 0.1853, 0.5043, 0.9359], ["O", 0.8511, 0.0461, 0.8265], ["O", 0.2209, 0.1823, 0.8689], ["O", 0.7579, 0.5721, 0.6941], ["Ge", 0.8467, 0.483, 0.7084], ["O", 0.5725, 0.0667, 0.735], ["O", 0.1481, 0.3373, 0.6355], ["O", 0.9761, 0.7481, 0.9136], ["O", 0.4957, 0.9576, 0.6368], ["Ta", 0.6471, 0.9582, 0.8228], ["Ge", 0.0063, 0.8418, 0.6498], ["O", 0.8062, 0.3669, 0.792], ["O", 0.8142, 0.9662, 0.9093], ["Ta", 0.5011, 0.7972, 0.6601], ["O", 0.5036, 0.0097, 0.9654], ["O", 0.1826, 0.6578, 0.9128], ["O", 0.0258, 0.3172, 0.7852], ["O", 0.5059, 0.7701, 0.8081], ["O", 0.0113, 0.5304, 0.9621], ["O", 0.5332, 0.2369, 0.8628], ["Ta", 0.8285, 0.997, 0.9482], ["O", 0.6505, 0.329, 0.636], ["O", 0.3505, 0.666, 0.6349], ["O", 0.9584, 0.9353, 0.8686], ["Ta", 0.7642, 0.7937, 0.8817], ["O", 0.2709, 0.7305, 0.744], ["O", 0.6144, 0.8399, 0.7537], ["O", 0.5036, 0.5003, 0.9638], ["O", 0.6575, 0.8246, 0.8559], ["Ge", 0.5905, 0.5615, 0.7038], ["O", 0.0029, 0.848, 0.7467], ["O", 0.4618, 0.1372, 0.6812], ["O", 0.2681, 0.9622, 0.727], ["Ge", 0.5448, 0.0961, 0.88], ["O", 0.8821, 0.4741, 0.8958], ["Ge", 0.1944, 0.615, 0.7125], ["O", 0.9889, 0.9958, 0.9645], ["O", 0.112, 0.7336, 0.8614], ["O", 0.2031, 0.5445, 0.8182], ["O", 0.8667, 0.3652, 0.6846], ["O", 0.2537, 0.9518, 0.7857], ["Ta", 0.3019, 0.158, 0.7911], ["O", 0.0028, 0.5064, 0.6331], ["O", 0.6705, 0.8395, 0.9654], ["O", 0.575, 0.5661, 0.741], ["Ta", 0.0077, 0.371, 0.6571], ["O", 0.9998, 0.9904, 0.6351], ["O", 0.6555, 0.8262, 0.6352], ["Ta", 0.0833, 0.2706, 0.7495], ["O", 0.3568, 0.166, 0.9632], ["O", 0.1677, 0.4498, 0.7332], ["Ge", 0.5004, 0.517, 0.926], ["O", 0.0367, 0.2721, 0.8578], ["O", 0.476, 0.3686, 0.9064], ["Ge", 0.2702, 0.7622, 0.8805], ["O", 0.658, 0.0708, 0.7896], ["O", 0.803, 0.6519, 0.865], ["O", 0.1549, 0.8343, 0.6352], ["O", 0.3899, 0.2699, 0.8223], ["O", 0.4974, 0.4693, 0.6354], ["O", 0.0448, 0.871, 0.6865], ["Ta", 0.4129, 0.3193, 0.8653], ["O", 0.4359, 0.5011, 0.8547], ["O", 0.5375, 0.0059, 0.8453], ["O", 0.6468, 0.676, 0.9137]]}, "definitions": "The barrier for holes is the channel's valence edge less the insulator's, and that for electrons is the insulator's conduction edge less the channel's. By our own rule, the glass's valence edge passes over one filled level for every 20 anions, which in oxides usually puts it 0.2 to 0.7 eV under the highest, and with nitrogen can put it further. Its conduction edge passes over up to as many empty levels that are spread over fewer than ten atoms.", "run_times": ["r²SCAN and HSE06 on the channel's crystal (8 atoms): 8 s on 16 vCPUs (Intel Xeon).", "melt, quench and vibrations of the glass with PET-MAD, 6 runs (99 atoms): 1,919 to 2,270 s each on 4 vCPUs (AMD EPYC).", "r²SCAN relaxation of the glass in the DFT code, 6 runs (99 atoms): 188 to 647 s each on 16 vCPUs (AMD EPYC, Intel Xeon).", "levels of the glass in the DFT code, once with HSE06 and twice with dielectric-dependent PBE0, 6 runs (99 atoms): 262 to 554 s each on 16 vCPUs (AMD EPYC, Intel Xeon).", "melt and quench of the insulator on the channel with PET-MAD, 10 runs (279 atoms): 1,323 to 2,116 s each on 16 vCPUs (AMD EPYC).", "r²SCAN relaxation of the stack in the DFT code, 10 runs (375 atoms): 191 to 733 s each on 16 vCPUs (AMD EPYC, Intel Xeon)."]}